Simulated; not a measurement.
{"formula": "NbNiP2", "space_group": "Pnma", "property": "relaxed structure and formation energy", "method": {"name": "r²SCAN", "program": "dft", "known_error": "On compounds other than oxides and halides in our tests, it missed measured formation enthalpies by 0.06 eV per atom and volumes by 1.6% on average. Its competing phases and elements may have used any of our builds. Put on one zero, their energies agreed within 0.13 meV per atom in nine of ten, but about one magnetic run in fifty ended in another state."}, "notes": ["A learned potential took the relaxation's first steps, and DFT finished it. No distortion of lower symmetry was looked for, except any that an order of spins or orbitals brings, so the crystal may be unstable against one.", "The hull is built from a list of measured and predicted phases of these elements, in the same method. Most of those were relaxed by a learned potential and then loosely by DFT, which in a few left the potential's cell as it was.", "In our tests the cohesive energies of 22 transition metals missed by 0.4 eV per atom on average, and a compound carries its elements' errors in proportion.", "The states at the Fermi level are averaged over about 0.1 eV.", "A label such as P1 counts that element's sites, in the structure's order.", "The formation energy is relative to bcc Nb, ferromagnetic fcc Ni and black P (measured enthalpies usually start from red P or else from white P, which lies higher).", "A real form can lie above another if it is made at high pressure or temperature. DFT can also misrank two forms, as r²SCAN puts rutile above anatase, and hcp Co above bcc."], "caution": "Some of these results are doubtful; see the notes after them.", "structure": {"cell": {"a": 5.392, "b": 3.339, "c": 12.187}, "sites": [["Nb", "4c", 0.0143, 0.25, 0.1702], ["Ni", "4c", 0.0171, 0.25, 0.4147], ["P", "4c", 0.1374, 0.25, 0.6901], ["P", "4c", 0.1948, 0.25, 0.9633]], "relaxed_in": "r²SCAN", "before_relaxation": {"source": "a measured one from the Crystallography Open Database", "space_group": "Pnma", "cell": {"a": 5.415, "b": 3.348, "c": 12.162}, "sites": [["Nb", "4c", 0.0151, 0.25, 0.1704], ["Ni", "4c", 0.0203, 0.25, 0.4146], ["P", "4c", 0.1383, 0.25, 0.691], ["P", "4c", 0.1902, 0.25, 0.9641]]}}, "values": {"formation_energy_eV_per_atom": -0.804, "energy_above_hull_meV_per_atom": 11, "cohesive_energy_eV_per_atom": 5.27, "band_gap_eV": 0.0, "states_at_fermi_level_per_eV_per_atom": 0.31, "unenhanced_sommerfeld_coefficient_mJ_per_K2_per_mol_of_atoms": 0.74, "density_g_per_cm3": 6.46, "volume_Å3_per_atom": 13.71, "magnetic_order": "none", "dimensions_of_bonding": 3, "is_polar": false, "nearest_neighbours_Å": {"Ni–P": 2.26, "Nb–P": 2.52}, "neighbours": {"Nb": "7 P (4 at 2.52, 2 at 2.59 and 1 at 2.70 Å), 3 Ni (1 at 2.87, 1 at 2.90 and 1 at 2.98 Å) and 4 Nb (2 at 3.32 and 2 at 3.34 Å)", "Ni": "5 P (2 at 2.26, 1 at 2.29 and 2 at 2.36 Å), 2 Ni at 2.67 Å and 3 Nb (1 at 2.87, 1 at 2.90 and 1 at 2.98 Å)", "P1": "2 Ni at 2.26 Å (95° apart) and 4 Nb at 2.52 Å", "P2": "3 Ni (1 at 2.29 and 2 at 2.36 Å) and 3 Nb (2 at 2.59 and 1 at 2.70 Å)"}, "lowest_mixture_of_other_formulas": [{"formula": "NbP", "space_group": "I4_1md", "share_of_atoms": 0.5, "formation_energy_eV_per_atom": -1.107, "structure_is_from": "the Materials Project"}, {"formula": "Ni5P4", "space_group": "P6_3mc", "share_of_atoms": 0.375, "formation_energy_eV_per_atom": -0.504, "structure_is_from": "the Materials Project"}, {"formula": "NiP2", "space_group": "Pnnm", "share_of_atoms": 0.125, "formation_energy_eV_per_atom": -0.436, "structure_is_by_analogy": true}], "energy_above_that_mixture_meV_per_atom": -7}, "measured": ["Measured at an unlisted temperature: a = 5.415 Å, b = 3.348 Å and c = 12.162 Å (Materials Research Bulletin 16, 933, 1981; COD 1524303). The relaxed volume is 0.5% smaller. In the measured cell, the relaxed fractional coordinates put every atom within 0.03 Å of its measured place.", "Measured: density 6.25 g/cm³ (orthorhombic, directly measured density).", "Measured: volume 13.78 Å³/atom (diffraction)."], "notes_on_the_results": {"notes": ["Through its 7 P, Nb shares faces with 2 Nb and 1 Ni, edges with 4 Nb and 2 Ni, and corners with 4 Nb and 10 Ni. Through its 5 P, Ni shares a face with 1 Nb, edges with 2 Nb and 4 Ni, and corners with 10 Nb.", "The crystal lies 11 meV per atom above another structure of this formula, one built by analogy with a form of WNiP₂, in space group P6_3/mmc. That structure has a formation energy of −0.814 eV per atom and 14.0 Å³ per atom, and is listed with 8 atoms in its primitive cell. On its own mesh of k-points, that structure's gap is zero in r²SCAN.", "The NiP₂ in the mixture lies 20 meV per atom below a measured form, which is in space group C2/c (COD 1526196).", "The relaxed crystal is itself among the listed phases, one from the Materials Project, and the Materials Project or the COD lists a sample in its space group.", "No lower state came from starting with parallel or opposed spins."]}, "run_times": {"relaxation_and_ground_state": ["r²SCAN single point, 4 runs (16 atoms): from 18 s (160 k-points, light settings) to 22 s (48 k-points, spin-polarised) on 4 vCPUs (AMD EPYC), summing to 82 s.", "r²SCAN single point, 9 runs: from 9 s (16 atoms, 160 k-points, spin-polarised, light settings) to 35 s (32 atoms, 96 k-points, spin-polarised, light settings) on 16 vCPUs (AMD EPYC), summing to 2.8 min.", "r²SCAN relaxation (16 atoms, 160 k-points, 6 steps): 13 s on 16 vCPUs (AMD EPYC).", "r²SCAN single point with band energies (16 atoms, 216 k-points, bands at 202 k-points): 15 s on 16 vCPUs (AMD EPYC).", "Together these used 58 vCPU-minutes."]}}